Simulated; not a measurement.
{"property": "core-level binding energies and their shifts (XPS)", "surface": "amorphous SiO₂ with 4.1 F per nm²", "species": "AlMe3 (trimethylaluminium), after a reaction on the surface. It is split into C2H6Al (bonded to the surface's F and O) and CH3 (bonded to the surface's Si). Within the adsorbate 1 Al–C bond opened. Within the slab 1 Si–O bond opened.", "structure_from": "r²SCAN+rVV10 in our DFT code relaxed it, after a search with a learned potential. That search was for the whole adsorbate and met this product on the way, so other products may lie lower, and the barrier to it wasn't calculated. In that functional it lies at -2.20 eV from the clean slab and the free adsorbate.", "series": ["Core levels of the products of the adsorption of the methylaluminium chlorides on amorphous SiO₂ with 4.1 F per nm², changing the number of Cl", "Core levels of the products of the adsorption of compounds of Al on amorphous SiO₂ with 4.1 F per nm², changing the ligands", "Core levels of the products of the adsorption of the compounds MMe3 on amorphous SiO₂ with 4.1 F per nm², changing the central atom M", "Core levels of the products of the adsorption of AlMe3 on fluorinated SiO₂, changing its form and face", "Core levels of the products of the adsorption of AlMe3 on amorphous SiO₂, changing how the surface is ended"], "slab": "The slab was cut from a glass that the learned potential PET-MAD-S 1.6 quenched from the melt, and that r²SCAN+rVV10 relaxed to zero stress. Its lower part is held, and the cut bonds there are capped with H or OH. That potential chose which silanols to condense, and annealed the top, and r²SCAN+rVV10 then chose among several forms. F took the place of every silanol's OH, and one Si bears two. Here its cell has 54 O, 29 Si, 15 H, 6 F, Al and 3 C in all, on 1.45 nm², which makes 0.69 of the added species per nm². This is one patch of 1.5 nm² of one glass, whose sites differ from each other and from other patches'. It has strained small rings, and hollows about 5 Å deep. Its highest filled level lies at its back. The clean face is metastable, as a rearranged form of a slab of 95 atoms lies about 1.6 eV lower in r²SCAN+rVV10.", "definition": "A binding energy is the energy that takes one electron out of that atom's core shell, with the other electrons relaxed and the nuclei held, as in the main line of an X-ray photoelectron spectrum (XPS). It counts from the clean face's vacuum level, with the substrate's own lines held where they are on the clean face, as spectra are aligned in practice. A measured spectrum counts from the sample's Fermi level, and so lies several eV lower, so it's the distances between the lines here, the substrate's included, that compare with one. A shift is this line less the other, so that a positive one is a higher binding energy. Its initial-state part is the change in the depth of the shell's Kohn–Sham level without a hole, and its final-state part is the rest, which is negative where the hole is better screened. Satellites, multiplets and vibrations are left out.", "method": "Plane-wave PAW DFT in VASP 6.6.1, in r²SCAN, HSE06 and PBEsol, all on that one structure, with a cutoff of 450 eV, real-space projectors, Gaussian smearing of 0.05 eV, the Γ point, and the Coulomb kernel cut off across the vacuum. The PAW files are O, Si_GW, H, F, Al_GW and C. Each energy is the difference of two self-consistent total energies, with and without the hole (ΔSCF). The hole is spherical and has no spin, and the rest of the core is frozen. The runs have no spin. The electron leaves the slab. Our own classical correction turns the thin slab, with a hole in every cell, into a thick solid with one hole. It treats the hole as a charge in a layered dielectric (after Komsa and Pasquarello, Phys. Rev. Lett. 110, 095505, 2013), whose permittivity is the slab's own answer to a field in r²SCAN. With a hole the bands' fillings are held, with few or no empty bands, so VASP's warnings of too few bands and of their order are expected. The energy is minimised until a step gains under 3 meV, or for at most 16 steps (twice, if those still gain over 30), in PBEsol from the ground state's orbitals, and then in each other functional from the last one's. That aims at the state which grows out of the ground state, though where the hole pulls an empty level down, electrons can drift into it. Charges are Bader's, from critic2, and count the hole's own. They're only a rough guide to a shift, since a hole makes its atom's basin swell, and the border between two atoms of one element moves easily. So a species' gain of Bader electrons overstates what the hole draws from the slab, most of all where its atom is bonded to the surface. A bond here is a distance within about 0.4 Å of the sum of two covalent radii. For H that is 0.3 Å, so a line's fragment may be named without an H that bridges to the surface.", "scale": "The calculation gives only differences, so each functional is made to match one measured line of each element, which no shift depends on: Al 2p3/2 at 72.7 eV from the Fermi level in aluminium (as given by Preobrajenski et al., 2021), with HSE06 made to match r²SCAN on AlCl3 gas instead; C 1s at 290.84 eV in CH4 gas (as given by Wang and Chong, 2025); Si 2p3/2 at 107.1 eV in SiH4 gas (our estimate from the 107.3 eV that Ozaki et al., 2016 give for Si 2p, which we take for the doublet's centre); O 1s at 539.9 eV in H2O gas (as given by Ozaki et al., 2016); F 1s at 694.31 eV in HF gas (as given by Beach, 1985). ", "known_errors": "Our lab check was on OH, water and small molecules on oxides, half of them on TiO₂. r²SCAN missed 14 measured shifts between two lines of one element in one sample by 0.30 eV on average, or 11% of their mean size (HSE06 by 0.31 eV and PBEsol by 0.29 eV), and by 1.1 at most, and had the right sign in 14 of the 14 of 0.2 eV or more. It missed 4 distances between lines of unlike elements by 0.34 eV on average, or 0.16% (HSE06 by 0.26 eV and PBEsol by 0.53 eV), and by 0.5 at most. That met our own marks. It had no case like this one, with such a species on this sort of substrate, so these values' errors may be larger. The scale of Al is set in a metallic crystal, and carries over to other materials less well. On such scales r²SCAN's binding energies of gases were off from measurements by -0.1 to +0.1 eV for Sn, -1.2 to -0.3 eV for Ti, -1.1 to -0.3 eV for Cr, +0.3 to +0.4 eV for Fe and +0.2 to +0.9 eV for Co (at most 0.3%), and no other element was tested. A distance between such a line and another element's has that error too, and shifts between like compounds should be surer. On the molecules by which we chose the PAW files, r²SCAN's shifts differed on average from those of all-electron PySCF, whose whole core relaxes, by 0.15 eV for Al (6%; 6 molecules; 0.09 eV in the final-state part alone), 0.05 eV for C (1%; 10 molecules; 0.03 eV in the final-state part alone), 0.18 eV for Si (7%; 6 molecules; 0.11 eV in the final-state part alone), 0.03 eV for O (2%; 8 molecules; 0.05 eV in the final-state part alone) and 0.03 eV for F (3%; 8 molecules; 0.01 eV in the final-state part alone). In tests on a few insulators and semiconductors, a line moved by 0.03 eV on average and 0.16 at most with the holes twice as far apart, at the same coverage (21 holes, in PBEsol); by 0.03 eV on average and 0.10 at most with a thicker slab (9 holes, in PBEsol); by 0.01 eV on average and 0.08 at most with a finer k-mesh (15 holes, in PBEsol); by 0.03 eV on average and 0.13 at most with a cutoff of 600 eV and exact projectors (9 holes, in r²SCAN). Between our thin slabs of one compound, the distance of the substrate's own lines from each other varies by up to about 0.4 eV (0.7 in SrTiO₃). No shift of a surface species from a free molecule was checked against measurements, and such a one also has the error of the face's vacuum level. The lines are for this coverage, and include the field of the species in the other cells. In three PBEsol tests outside metals, a quarter of the coverage moved a line by 0.14 to 0.37 eV, or 14 to 27% of the species' change to the vacuum level. A line also depends on its structure: bonds 0.02 Å shorter moved one molecule's Hf 4f by 0.22 eV.", "substrate": {"about": "Its own lines are of a hole on one atom near the clean slab's middle, which is only 5 Å under its outermost atoms, moved by their initial-state shifts to the mean of that element's atoms there.", "binding_energy_eV": {"Si 2p3/2": {"r²SCAN": 109.51, "HSE06": 109.57, "PBEsol": 109.25}, "O 1s": {"r²SCAN": 538.8, "HSE06": 538.8, "PBEsol": 538.77}}, "standard_deviation_of_those_atoms'_levels_in_r²SCAN_eV": {"Si": 0.17, "O": 0.17}, "electronic_permittivity_in_the_slab's_middle_in_r²SCAN": 2.3, "change_of_the_vacuum_level_from_the_clean_face's_in_r²SCAN_eV": -0.49}, "lines": [{"line": "Al 2p3/2", "atom": "Al1", "which_is": "Al in C2H6Al, bonded to 2 C, and to O and F of the surface", "atoms_like_it_with_itself": 1, "bond_lengths_ang": {"C": [1.94, 1.94], "surface O": [1.73], "surface F": [2.09]}, "height_over_the_clean_face's_outermost_heavy_atom_ang": 0.5, "binding_energy_eV": {"r²SCAN": 79.87, "HSE06": 79.85, "PBEsol": 79.74}, "shifts": [{"from": "free AlMe3's Al bonded to 3 C", "eV": {"r²SCAN": 0.53, "HSE06": 0.55, "PBEsol": 0.42}, "initial-state_part_in_r²SCAN_eV": 1.06, "final-state_part_in_r²SCAN_eV": -0.53}], "in_r²SCAN": {"bader_charge_without_and_with_the_hole_e": [2.35, 2.55], "species'_gain_of_bader_electrons_with_the_hole": 0.19, "correction_for_the_hole's_images_already_included_eV": 2.42}}, {"line": "C 1s", "atom": "C2", "which_is": "C in CH3, bonded to 3 H, and to Si of the surface", "atoms_like_it_with_itself": 1, "bond_lengths_ang": {"H": [1.09, 1.09, 1.09], "surface Si": [1.82]}, "height_over_the_clean_face's_outermost_heavy_atom_ang": 0.0, "binding_energy_eV": {"r²SCAN": 290.48, "HSE06": 290.54, "PBEsol": 290.5}, "shifts": [{"from": "free AlMe3's C bonded to 3 H and Al", "eV": {"r²SCAN": 1.02, "HSE06": 1.06, "PBEsol": 0.96}, "initial-state_part_in_r²SCAN_eV": 1.47, "final-state_part_in_r²SCAN_eV": -0.45}], "in_r²SCAN": {"bader_charge_without_and_with_the_hole_e": [-0.72, -1.42], "species'_gain_of_bader_electrons_with_the_hole": 0.21, "correction_for_the_hole's_images_already_included_eV": 2.33}}, {"line": "C 1s", "atom": "C3", "which_is": "C in C2H6Al, bonded to 3 H and Al", "atoms_like_it_with_itself": 2, "bond_lengths_ang": {"H": [1.09, 1.09, 1.09], "Al": [1.94]}, "height_over_the_clean_face's_outermost_heavy_atom_ang": 2.3, "binding_energy_eV": {"r²SCAN": 289.54, "HSE06": 289.6, "PBEsol": 289.62}, "shifts": [{"from": "free AlMe3's C bonded to 3 H and Al", "eV": {"r²SCAN": 0.09, "HSE06": 0.12, "PBEsol": 0.07}, "initial-state_part_in_r²SCAN_eV": 0.54, "final-state_part_in_r²SCAN_eV": -0.45}], "in_r²SCAN": {"bader_charge_without_and_with_the_hole_e": [-0.7, -1.36], "species'_gain_of_bader_electrons_with_the_hole": 0.08, "correction_for_the_hole's_images_already_included_eV": 2.6}}, {"line": "Si 2p3/2", "atom": "Si4", "which_is": "surface Si bonded to F and 2 O, and to C of the species", "atoms_like_it_with_itself": 1, "bond_lengths_ang": {"F": [1.6], "O": [1.63, 1.65], "species C": [1.82]}, "height_over_the_clean_face's_outermost_heavy_atom_ang": -1.5, "binding_energy_eV": {"r²SCAN": 108.86, "HSE06": 108.93, "PBEsol": 108.65}, "shifts": [{"from": "the substrate's own line", "eV": {"r²SCAN": -0.64, "HSE06": -0.64, "PBEsol": -0.6}, "initial-state_part_in_r²SCAN_eV": -0.71, "final-state_part_in_r²SCAN_eV": 0.07}], "in_r²SCAN": {"bader_charge_without_and_with_the_hole_e": [3.12, 2.99], "correction_for_the_hole's_images_already_included_eV": 2.21}}, {"line": "O 1s", "atom": "O5", "which_is": "surface O bonded to Si, and to Al of the species", "atoms_like_it_with_itself": 1, "bond_lengths_ang": {"Si": [1.57], "species Al": [1.73]}, "height_over_the_clean_face's_outermost_heavy_atom_ang": -0.4, "binding_energy_eV": {"r²SCAN": 537.64, "HSE06": 537.6, "PBEsol": 537.64}, "shifts": [{"from": "the substrate's own line", "eV": {"r²SCAN": -1.16, "HSE06": -1.2, "PBEsol": -1.14}, "initial-state_part_in_r²SCAN_eV": -1.21, "final-state_part_in_r²SCAN_eV": 0.05}], "in_r²SCAN": {"bader_charge_without_and_with_the_hole_e": [-1.62, -0.88], "correction_for_the_hole's_images_already_included_eV": 2.3}}, {"line": "F 1s", "atom": "F6", "which_is": "surface F bonded to Si, and to Al of the species", "atoms_like_it_with_itself": 1, "bond_lengths_ang": {"Si": [1.61], "species Al": [2.09]}, "height_over_the_clean_face's_outermost_heavy_atom_ang": -0.5, "binding_energy_eV": {"r²SCAN": 694.72, "HSE06": 694.67, "PBEsol": 694.55}, "in_r²SCAN": {"bader_charge_without_and_with_the_hole_e": [-0.87, -0.06], "correction_for_the_hole's_images_already_included_eV": 2.3}}], "agreement_of_the_functionals": {"shifts_whose_sign_they_agree_on": 4, "shifts_whose_sign_they_disagree_on": 0, "other_shifts_within_0.1_eV_of_zero_in_one_or_more": 1, "their_mean_span": "0.08 eV, or 11% of the shifts' mean size"}, "clean_face's_top_atoms'_binding_energies_in_r²SCAN_eV": ["F bonded to Si, 0.2 Å deep: 693.22", "Si bonded to F and 3 O, 1.6 Å deep: 109.78", "O bonded to 2 Si, 2.7 Å deep: 538.83", "Si bonded to 2 F and 2 O, 1.5 Å deep: 110.30", "Si bonded to 4 O, 2.1 Å deep: 109.64"], "structure": {"about": "In Å, with z along the outward normal. The atoms with lines are numbered, and the rest of the species and the slab's nearest atoms follow.", "cell_ang": [[12.048, 0.0, 0.0], [-0.184, 12.041, 0.0], [0.0, 0.0, 24.0]], "atoms": ["Al1 0.00 0.00 0.00", "C2 4.04 -4.47 -0.47", "C3 0.78 -0.15 1.77", "Si4 5.09 -4.64 -1.95", "O5 0.08 -1.45 -0.94", "F6 1.63 0.88 -0.97", "H 4.14 -5.34 0.19", "H 2.99 -4.38 -0.74", "H 4.33 -3.58 0.08", "C -1.31 1.32 -0.57", "H -2.32 1.08 -0.22", "H -1.37 1.39 -1.66", "H -1.07 2.32 -0.19", "H 0.10 -0.65 2.47", "H 1.70 -0.73 1.76", "H 1.01 0.83 2.21", "Si -0.02 -2.39 -2.19", "F 6.61 -4.35 -1.54", "Si 2.81 0.62 -2.03", "O 4.70 -3.51 -3.06", "O 5.09 -6.15 -2.59", "F 1.61 -6.13 -1.63", "F 3.26 -0.86 -1.82", "O 3.99 1.61 -1.60", "O 2.25 0.88 -3.49", "F -1.47 -2.37 -2.84", "O 1.00 -1.90 -3.36", "O 0.31 -3.94 -1.85", "O -3.75 2.00 -2.74", "Si 6.02 -6.66 -3.82", "O 6.81 -5.33 -4.28", "Si 4.63 -2.85 -4.52", "Si 0.31 -5.49 -2.23", "O -1.60 1.97 -4.95", "O -1.72 4.18 -3.62", "O -3.39 4.40 -1.62", "O 0.66 2.88 -4.01", "Si -0.77 3.33 -4.61"]}, "run_times": ["the ground state of a slab in VASP, in PBEsol and then r²SCAN and then HSE06, with its answer to a field (108 atoms): 1,409 s on 16 vCPUs (AMD EPYC).", "a core hole of a slab in VASP, in PBEsol and then r²SCAN and then HSE06, 6 runs (108 atoms): 458 to 678 s each on 16 vCPUs (AMD EPYC, Intel Xeon)."]}